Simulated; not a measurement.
{"formula": "CaLa2TiO6", "space_group": "P2_1/c", "property": "electronic permittivity and Born charges", "method": {"name": "HSE06 perturbation theory, with the ions held, on the structure from r²SCAN", "program": "dft", "known_error": "In our tests of HSE06 on 19 crystals without moments, the electronic permittivity was typically 2% from the measured one, and at worst 35% too low."}, "notes": ["The indices and the reflectance, at normal incidence, hold well below the gap and above the vibrations, and the polarisability is by Clausius and Mossotti's relation. A single permittivity is a mean over directions, and the single index and the reflectance follow from the mean electronic permittivity. The principal indices are listed lowest first, and the birefringence is their spread.", "Tensors have x along a and y in the plane of a and b, and a Born tensor is that of the atom at its site's listed position, with a row for each direction of the field. An element's sites are numbered in the structure's order.", "The structure's stability wasn't tested in HSE06.", "The remaining notes are on the crystal's structure and ground state.", "In a wide-gap oxide of Ti, V, Nb, Ta, Mo or W, the gap in r²SCAN is typically 0 to 15% below the measured edge of absorption, by our tests."], "structure": {"cell": {"a": 5.677, "b": 5.876, "c": 9.906, "beta": 124.73}, "sites": [["Ca", "2a", 0, 0, 0], ["La", "4e", 0.2616, 0.0514, 0.7481], ["Ti", "2d", 0.5, 0, 0.5], ["O", "4e", 0.164, 0.0421, 0.2707], ["O", "4e", 0.2713, 0.6818, 0.0517], ["O", "4e", 0.3837, 0.2202, 0.0619]], "relaxed_in": "r²SCAN", "starting_structure": "a calculated one from the Alexandria database"}, "values": {"electronic_permittivity": 4.36, "refractive_index": 2.09, "principal_refractive_indices": [2.062, 2.093, 2.109], "birefringence": 0.046, "reflectance_below_the_gap": 0.124, "electronic_polarisability_Å3_per_formula_unit": 17.1, "electronic_permittivity_tensor": [[4.43, 0, -0.05], [0, 4.38, 0], [-0.05, 0, 4.27]], "born_charges_e": [{"site": "Ca", "mean": 2.65, "tensor": [[2.63, -0.16, 0.19], [0.02, 2.7, 0.11], [-0.06, 0.13, 2.62]]}, {"site": "La", "mean": 4.13, "tensor": [[4.33, -0.32, -0.21], [-0.15, 4.19, 0.03], [0.09, 0.27, 3.86]]}, {"site": "Ti", "mean": 5.25, "tensor": [[5.36, -0.02, 0.17], [-0.45, 5.16, -0.22], [-0.5, 0.02, 5.24]]}, {"site": "O1", "mean": -2.72, "tensor": [[-2.73, -0.36, -0.55], [-0.34, -2.23, 0.27], [-0.5, 0.25, -3.19]]}, {"site": "O2", "mean": -2.67, "tensor": [[-3.16, 0.43, 0.31], [0.41, -2.56, -0.1], [0.38, -0.01, -2.29]]}, {"site": "O3", "mean": -2.69, "tensor": [[-2.43, -0.41, 0.27], [-0.44, -3.33, 0.55], [0.3, 0.59, -2.31]]}]}, "ground_state": {"method": "r²SCAN", "program": "dft", "energy_above_hull_meV_per_atom": 6, "magnetic_order": "none"}, "run_times": {"this_property": ["HSE06 single point (20 atoms, 12 k-points): 16 s on 16 vCPUs (AMD EPYC).", "HSE06 DFPT permittivity and Born charges with their ground state (20 atoms, 12 k-points, further k-points of its own for the field's response): 38 s on 16 vCPUs (AMD EPYC).", "Together these used 14 vCPU-minutes."]}}